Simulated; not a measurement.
{"formula": "Cu2ZnSiS4", "space_group": "Pmn2_1", "property": "point defect", "of": {"defect": "N on S's site", "site": ["S", "2a", 0, 0.6804, 0.3405]}, "method": {"name": "HSE06 supercell at one k-point, with the atoms held where r²SCAN left them after a search in PBEsol, and corrected for its size", "program": "VASP 6.6.1, with our DFT code for the band gap and the permittivities, and pydefect 0.10.1 for the correction", "known_error": "Only two deep acceptors' levels were checked, which were 0.06 and 0.13 eV deeper than measured; it binds localised holes less deeply than our study in r²SCAN, by up to 2 eV in the widest gaps."}, "notes": ["Only the nearest neighbours are listed, so longer bonds may be left out.", "The remaining notes are on the crystal's structure and ground state.", "r²SCAN puts Cu's and Ag's filled d levels too high, so such a compound's gap is typically 0.6 to 1.1 eV too narrow, and can close."], "caution": "Some of these results are doubtful; see the notes after them.", "values": {"host_band_gap_eV": 2.67, "stable_charges": [0, -1], "further_charges_may_be_stable": true, "transition_levels": [{"charges": "0/-1", "above_valence_band_eV": 0.6, "below_conduction_band_eV": 2.07}]}, "structure": {"cell": {"a": 7.311, "b": 6.41, "c": 6.116}, "sites": [["Cu", "4b", 0.248, 0.1717, 0], ["Zn", "2a", 0, 0.3483, 0.4908], ["Si", "2a", 0, 0.6702, 0.9897], ["S", "2a", 0, 0.3553, 0.8738], ["S", "2a", 0, 0.6804, 0.3405], ["S", "4b", 0.2371, 0.8341, 0.8712]], "relaxed_in": "r²SCAN", "starting_structure": "a measured one from the Crystallography Open Database"}, "ground_state": {"method": "r²SCAN", "program": "our DFT code", "energy_above_hull_meV_per_atom": 0, "magnetic_order": "none"}, "notes_on_the_results": {"notes": ["Charges from +1 to −1 were calculated, in a supercell of 64 atoms whose images lie 11.5 Å apart. There, at one mean-value k-point, away from Γ, VASP relaxed ten defect structures with PBEsol, and then, with r²SCAN, the best at each charge that the defect held. A relaxation stops, often at its first step in the second functional, once it is predicted to gain under 4 meV more in the first or 8 meV in the second, and that gain is counted. One that runs out of steps may have up to 50 meV left. The size correction (after Kumagai and Oba) uses a static permittivity of 8.2 to 9.2 by axis. Of three sites it is on the one that is lowest at a charge of −1, by 0.01 and 0.12 eV in PBEsol. Its other charges were started only there, and on another site its levels may differ.", "VASP then ran HSE06 on three of the defect's structures and on the perfect cell, with the atoms held. Those are the states that were stable in r²SCAN or might become so, and the hybrid hasn't tested any other charge. The valence-band top is the perfect cell's highest level, moved by r²SCAN's step from its k-point to the true top, and the gap of 2.7 eV is HSE06's by our DFT code.", "As the Fermi level rises through the gap, the defect's charge goes from 0 to −1. (0/−1) lies 0.60 eV above the valence-band top and 2.07 eV below the conduction-band bottom. No positive state was found to be stable in the gap (but no starting structure put a second hole into the first one's distortion).", "Counting from the valence-band top, the study from r²SCAN's energies, in the same gap, has (0/−1) at 0.70 eV. That study's energy at a charge of 0 isn't plain r²SCAN's, whose self-interaction tends to spread a carrier. The trapped hole's energy is taken from its orbital, as calculated in the same structure without that carrier.", "At a charge of −1, it has 1 Si at 1.68 Å, 1 Zn at 1.96 Å and 2 Cu at 2.01 Å, where S had 1 Si at 2.15 Å, 2 Cu at 2.29 Å and 1 Zn at 2.32 Å. At a charge of 0, with one unpaired electron and 76% of the atoms' spin on two Cu and one N, it has 1 Si at 1.71 Å, 2 Cu at 1.95 Å and 1 Zn at 2.00 Å, where S had 1 Si at 2.15 Å, 2 Cu at 2.29 Å and 1 Zn at 2.32 Å, and lies 0.3 Å off the site.", "With self-interaction taken out, the study in r²SCAN traps a hole 0.70 eV from the valence-band top, at a charge of 0. Methods can differ by half an eV or more on such a carrier, even on one structure.", "HSE06 often makes so wide a gap too narrow, by a few tenths of an eV or, in the widest, by over 2 eV, so levels may lie further from one edge or both than is given, and one just inside the true gap may be missed.", "Another form of this crystal is 2 meV per atom lower, so this one may be unstable to a distortion that this supercell can't hold."]}, "run_times": {"this_property": ["Our DFT code, r²SCAN single point (16 atoms, 36 k-points): 14 s on 4 vCPUs (AMD EPYC).", "Our DFT code, HSE06 single point with band energies (16 atoms, 36 k-points, bands at 1 k-point): 91 s on 16 vCPUs (AMD EPYC).", "Our DFT code, r²SCAN single point with band energies (16 atoms, 64 k-points, bands at 4 k-points): 20 s on 4 vCPUs (AMD EPYC).", "Our DFT code, r²SCAN DFPT Γ-point phonons, permittivity and Born charges with their ground state (16 atoms, 54 k-points, 54-point k-mesh for the density and further k-points of its own for the field's response): 68 s on 16 vCPUs (AMD EPYC).", "pydefect, finite-size charge corrections, 14 runs: 2 to 3 s each on 4 vCPUs, summing to 33 s.", "Its runs, timed or not, include those on the perfect crystal, and the semilocal search for the defect's structures."]}}